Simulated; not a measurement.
{"formula": "HfCoSb", "space_group": "F-43m", "property": "relaxed structure and ground state", "method": {"name": "PBEsol", "program": "dft", "in_general": "The crystal is relaxed with density functional theory in a plane-wave PAW code, using PBEsol, a GGA functional, with spin. DFT starts from a learned potential's guess (PET-MAD or PET-OMat) where that lies near the starting structure, and from the starting structure too where the guess goes far. A few collinear magnetic orders are tried wherever a moment survives, and the relaxation keeps the starting symmetry unless such an order lowers it. All this is at 0 K, for perfectly ordered crystals, without zero-point energy, spin–orbit coupling, a Hubbard U or long-range dispersion forces."}, "values": {"volume_Å3_per_atom": 17.95, "density_g_per_cm3": 11.08, "formation_energy_eV_per_atom": -0.751, "band_gap_eV": 1.14, "least_direct_gap_eV": 1.9, "magnetic_order": "none"}, "structure": {"cell": {"a": 5.994}, "sites": [["Hf", "4a", 0, 0, 0], ["Co", "4c", 0.25, 0.25, 0.25], ["Sb", "4b", 0.5, 0.5, 0.5]], "relaxed_in": "PBEsol", "starting_structure": "a calculated one from the Open Quantum Materials Database", "before_relaxation": {"space_group": "F-43m", "cell": {"a": 6.026}, "sites": [["Hf", "4a", 0, 0, 0], ["Co", "4c", 0.25, 0.25, 0.25], ["Sb", "4b", 0.5, 0.5, 0.5]]}}, "notes_on_the_results": {"notes": ["Relaxed HfCoSb: space group F-43m, 3 atoms in the primitive cell, 17.95 Å³ per atom, 11.08 g/cm³", "Neighbours: Hf has 4 Co at 2.60 Å and 6 Sb at 3.00 Å. Co has 4 Hf at 2.60 Å and 4 Sb at 2.60 Å. Sb has 4 Co at 2.60 Å and 6 Hf at 3.00 Å.", "Formation energy: −0.751 eV per atom, from hcp Hf (space group P6_3/mmc), ferromagnetic hcp Co (space group P6_3/mmc) and rhombohedral Sb (space group R-3m).", "Magnetism: no moments survive from a start with parallel spins.", "Band gap (PBEsol): 1.14 eV, indirect, from L to X. The least direct gap is 1.90 eV, at a point near k = (0.99, 0.12, 0). Here k is in the reciprocal axes of the conventional cell."]}, "run_times": {"this_calculation": ["The learned potential PET-OMat, first guess at the structure, which DFT may not use (3 atoms): 12 s on 4 vCPUs (AMD EPYC).", "PBEsol single point, 2 runs (3 atoms): 4 s (6×6×6 k-mesh, spin-polarised) and 4 s (9×9×9 k-mesh) on 4 vCPUs (AMD EPYC).", "PBEsol relaxation (3 atoms, 6×6×6 k-mesh, 5 steps): 4 s on 4 vCPUs (AMD EPYC).", "PBEsol single point with band energies, 4 runs (3 atoms, 6×6×6 k-mesh): from 3 s (bands at 37 k-points) to 4 s (bands at 47 k-points) on 4 vCPUs (AMD EPYC), summing to 13 s.", "Together these used 2.5 vCPU-minutes."]}}